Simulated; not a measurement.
{"material": "amorphous Sc₀.₇Hf₀.₃O₁.₄₁N₀.₁₆ on GaN", "family": "amorphous insulators on GaN and silicon carbide", "design": {"channel": "GaN", "host": "Sc", "guest": "Hf", "share": 0.3, "nitrogen": 0.1}, "what": "one periodic stack of amorphous Sc₀.₇Hf₀.₃O₁.₄₁N₀.₁₆ and GaN(0001), with two interfaces", "formula": "Ga120Hf13Sc30H18N128O68", "method": "Quenched from the melt with the learned potential PET-MAD, and partly relaxed in r²SCAN with the channel's inner planes held. The barriers use this stack's line-up, HSE06 edges for the channel, and dielectric-dependent PBE0 edges for the vibrating glass. The channel is two mirrored halves, whose backs are capped with hydrogen and face each other across a gap.", "check_against_measurements": {"summary": "Barriers for holes were compared with 18 photoemission values from three groups, mostly of simple oxides on GaN. A change of insulator within one group's values was 0.63 eV off, against 1.03 eV for predicting no change, but among the metal oxides alone it was hardly better than predicting no change. Barriers for electrons failed the same check (1.6 eV off, no better than no change), and oxynitrides, the interface's own dipole and the other properties are unchecked.", "properties": {"barrier for holes": {"bar": "missed, with an error in a change of 0.63 eV, where 0.5 was allowed and predicting no change gives 1.03", "least_change_taken_as_resolved": "0.65 eV"}}, "failed": {"barrier for electrons": "an error in a change of 1.63 eV, against a bar of 0.50 and 1.60 for predicting no change"}}, "known_limit": "Against 12 measured cases on GaN and SiC, ten of this method's conduction edges were within about 0.8 eV, as often high as low. MgO's was about 3 eV too low, and that of an oxide of Al and Ti 1.5 eV too high. So a change in the barrier for electrons between insulators was no better than predicting none.", "caveats": ["By our own rule, a cell is partly crystallised if its cations' strongest Bragg peak is over half a perfect crystal's. Glassy ones have 0.15 to 0.4 of it, and some lie between.", "The hybrid's gaps of these glasses can miss those of real films by about 2 eV either way. Silica's is 9.9 eV against a measured 8.9 (Afanas'ev and Stesmans, 2000), and MgO's barriers on GaN are 2.3 eV for holes and 0.1 for electrons, against a measured 1.2 and 2.8 (Supardan and colleagues, 2019)."], "quench_ps": 13.8, "partly_crystallised": false, "strongest_bragg_peak_of_the_cations": 0.444, "barriers_ev": {"electrons": 1.388, "holes": 0.38}, "r2scan_gap_at_one_k_point_ev": 2.16, "largest_force_left_ev_angstrom": 0.042, "structure_from_learned_potential": {"lattice_angstrom": [[9.567, 5.524, 0.0], [-9.567, 5.524, 0.0], [0.0, 0.0, 44.371]], "sites_fractional": [["Ga", 0.9971, 0.5028, 0.6318], ["Ga", 0.1651, 0.8375, 0.6333], ["Ga", 0.9997, 0.0027, 0.6318], ["Ga", 0.1669, 0.3363, 0.6336], ["Ga", 0.3289, 0.669, 0.6316], ["Ga", 0.3328, 0.1717, 0.6325], ["Ga", 0.4978, 0.5015, 0.6317], ["Ga", 0.6672, 0.8356, 0.6306], ["Ga", 0.5, 0.004, 0.6312], ["Ga", 0.6667, 0.3366, 0.6331], ["Ga", 0.8345, 0.6718, 0.6299], ["Ga", 0.833, 0.1699, 0.6317], ["N", 0.1635, 0.6702, 0.6181], ["N", 0.3319, 0.0034, 0.6184], ["N", 0.1663, 0.1703, 0.6181], ["N", 0.3306, 0.5028, 0.6177], ["N", 0.4986, 0.8351, 0.6179], ["N", 0.5, 0.3358, 0.6181], ["N", 0.6646, 0.668, 0.6173], ["N", 0.8331, 0.003, 0.6176], ["N", 0.6677, 0.1718, 0.6174], ["N", 0.8315, 0.5018, 0.6176], ["N", 0.0019, 0.8376, 0.6169], ["N", 0.0006, 0.337, 0.6184], ["Ga", 0.1661, 0.6673, 0.5739], ["Ga", 0.3327, 0.0003, 0.5741], ["Ga", 0.1668, 0.1674, 0.574], ["Ga", 0.3326, 0.5, 0.5739], ["Ga", 0.4996, 0.8333, 0.5736], ["Ga", 0.5002, 0.3333, 0.5739], ["Ga", 0.666, 0.6664, 0.5733], ["Ga", 0.8337, 0.0005, 0.5735], ["Ga", 0.667, 0.1677, 0.5737], ["Ga", 0.8328, 0.4996, 0.5736], ["Ga", 0.0009, 0.8341, 0.5734], ["Ga", 0.0006, 0.3338, 0.5741], ["N", 0.0, 0.5, 0.5594], ["N", 0.1667, 0.8333, 0.5594], ["N", 0.0, 0.0, 0.5594], ["N", 0.1667, 0.3333, 0.5594], ["N", 0.3333, 0.6667, 0.5594], ["N", 0.3333, 0.1667, 0.5594], ["N", 0.5, 0.5, 0.5594], ["N", 0.6667, 0.8333, 0.5594], ["N", 0.5, 0.0, 0.5594], ["N", 0.6667, 0.3333, 0.5594], ["N", 0.8333, 0.6667, 0.5594], ["N", 0.8333, 0.1667, 0.5594], ["Ga", 0.0, 0.5, 0.5153], ["Ga", 0.1667, 0.8333, 0.5153], ["Ga", 0.0, 0.0, 0.5153], ["Ga", 0.1667, 0.3333, 0.5153], ["Ga", 0.3333, 0.6667, 0.5153], ["Ga", 0.3333, 0.1667, 0.5153], ["Ga", 0.5, 0.5, 0.5153], ["Ga", 0.6667, 0.8333, 0.5153], ["Ga", 0.5, 0.0, 0.5153], ["Ga", 0.6667, 0.3333, 0.5153], ["Ga", 0.8333, 0.6667, 0.5153], ["Ga", 0.8333, 0.1667, 0.5153], ["N", 0.1667, 0.6667, 0.5009], ["N", 0.3333, 1.0, 0.5009], ["N", 0.1667, 0.1667, 0.5009], ["N", 0.3333, 0.5, 0.5009], ["N", 0.5, 0.8333, 0.5009], ["N", 0.5, 0.3333, 0.5009], ["N", 0.6667, 0.6667, 0.5009], ["N", 0.8333, 1.0, 0.5009], ["N", 0.6667, 0.1667, 0.5009], ["N", 0.8333, 0.5, 0.5009], ["N", 0.0, 0.8333, 0.5009], ["N", 1.0, 0.3333, 0.5009], ["Ga", 0.1667, 0.6667, 0.4567], ["Ga", 0.3333, 1.0, 0.4567], ["Ga", 0.1667, 0.1667, 0.4567], ["Ga", 0.3333, 0.5, 0.4567], ["Ga", 0.5, 0.8333, 0.4567], ["Ga", 0.5, 0.3333, 0.4567], ["Ga", 0.6667, 0.6667, 0.4567], ["Ga", 0.8333, 1.0, 0.4567], ["Ga", 0.6667, 0.1667, 0.4567], ["Ga", 0.8333, 0.5, 0.4567], ["Ga", 0.0, 0.8333, 0.4567], ["Ga", 1.0, 0.3333, 0.4567], ["N", 0.0, 0.5, 0.4423], ["N", 0.1667, 0.8333, 0.4423], ["N", 0.0, 0.0, 0.4423], ["N", 0.1667, 0.3333, 0.4423], ["N", 0.3333, 0.6667, 0.4423], ["N", 0.3333, 0.1667, 0.4423], ["N", 0.5, 0.5, 0.4423], ["N", 0.6667, 0.8333, 0.4423], ["N", 0.5, 0.0, 0.4423], ["N", 0.6667, 0.3333, 0.4423], ["N", 0.8333, 0.6667, 0.4423], ["N", 0.8333, 0.1667, 0.4423], ["Ga", 0.0, 0.5, 0.3982], ["Ga", 0.1667, 0.8333, 0.3982], ["Ga", 0.0, 0.0, 0.3982], ["Ga", 0.1667, 0.3333, 0.3982], ["Ga", 0.3333, 0.6667, 0.3982], ["Ga", 0.3333, 0.1667, 0.3982], ["Ga", 0.5, 0.5, 0.3982], ["Ga", 0.6667, 0.8333, 0.3982], ["Ga", 0.5, 0.0, 0.3982], ["Ga", 0.6667, 0.3333, 0.3982], ["Ga", 0.8333, 0.6667, 0.3982], ["Ga", 0.8333, 0.1667, 0.3982], ["N", 0.1667, 0.6667, 0.3838], ["N", 0.3333, 1.0, 0.3838], ["N", 0.1667, 0.1667, 0.3838], ["N", 0.3333, 0.5, 0.3838], ["N", 0.5, 0.8333, 0.3838], ["N", 0.5, 0.3333, 0.3838], ["N", 0.6667, 0.6667, 0.3838], ["N", 0.8333, 1.0, 0.3838], ["N", 0.6667, 0.1667, 0.3838], ["N", 0.8333, 0.5, 0.3838], ["N", 0.0, 0.8333, 0.3838], ["N", 1.0, 0.3333, 0.3838], ["H", 0.3333, 1.0, 0.3608], ["H", 0.1667, 0.1667, 0.3608], ["H", 0.3333, 0.5, 0.3608], ["H", 0.5, 0.8333, 0.3608], ["H", 0.6667, 0.6667, 0.3608], ["H", 0.6667, 0.1667, 0.3608], ["H", 0.8333, 0.5, 0.3608], ["H", 0.0, 0.8333, 0.3608], ["H", 1.0, 0.3333, 0.3608], ["Ga", 0.9977, 0.4992, 0.0021], ["Ga", 0.1747, 0.834, 0.0013], ["Ga", 0.0031, 0.0018, 0.9996], ["Ga", 0.1701, 0.3345, 0.001], ["Ga", 0.3333, 0.6671, 0.9999], ["Ga", 0.3334, 0.1674, 0.9984], ["Ga", 0.5005, 0.5028, 0.9992], ["Ga", 0.67, 0.8356, 0.9986], ["Ga", 0.5044, 0.0029, 0.0006], ["Ga", 0.6615, 0.3319, 0.0013], ["Ga", 0.8329, 0.6635, 0.0001], ["Ga", 0.8419, 0.1704, 0.0006], ["N", 0.1673, 0.6651, 0.0152], ["N", 0.3386, 0.0026, 0.0149], ["N", 0.1679, 0.1669, 0.0148], ["N", 0.3351, 0.5027, 0.0145], ["N", 0.5019, 0.8336, 0.0135], ["N", 0.4966, 0.3353, 0.0144], ["N", 0.6682, 0.6689, 0.014], ["N", 0.8358, 1.0, 0.0141], ["N", 0.6719, 0.1685, 0.0141], ["N", 0.8298, 0.4976, 0.0154], ["N", 0.0028, 0.8326, 0.0129], ["N", 0.004, 0.3359, 0.0151], ["Ga", 0.1672, 0.6666, 0.059], ["Ga", 0.3343, 0.0009, 0.0586], ["Ga", 0.1672, 0.1666, 0.0584], ["Ga", 0.3339, 0.5005, 0.0585], ["Ga", 0.5006, 0.8332, 0.0581], ["Ga", 0.4989, 0.3336, 0.0583], ["Ga", 0.6666, 0.6669, 0.0581], ["Ga", 0.8336, 0.9995, 0.0583], ["Ga", 0.6676, 0.1669, 0.0585], ["Ga", 0.8326, 0.4998, 0.059], ["Ga", 0.0002, 0.8332, 0.058], ["Ga", 0.0007, 0.3335, 0.059], ["N", 0.0, 0.5, 0.073], ["N", 0.1667, 0.8333, 0.073], ["N", 0.0, 0.0, 0.073], ["N", 0.1667, 0.3333, 0.073], ["N", 0.3333, 0.6667, 0.073], ["N", 0.3333, 0.1667, 0.073], ["N", 0.5, 0.5, 0.073], ["N", 0.6667, 0.8333, 0.073], ["N", 0.5, 0.0, 0.073], ["N", 0.6667, 0.3333, 0.073], ["N", 0.8333, 0.6667, 0.073], ["N", 0.8333, 0.1667, 0.073], ["Ga", 0.0, 0.5, 0.1171], ["Ga", 0.1667, 0.8333, 0.1171], ["Ga", 0.0, 0.0, 0.1171], ["Ga", 0.1667, 0.3333, 0.1171], ["Ga", 0.3333, 0.6667, 0.1171], ["Ga", 0.3333, 0.1667, 0.1171], ["Ga", 0.5, 0.5, 0.1171], ["Ga", 0.6667, 0.8333, 0.1171], ["Ga", 0.5, 0.0, 0.1171], ["Ga", 0.6667, 0.3333, 0.1171], ["Ga", 0.8333, 0.6667, 0.1171], ["Ga", 0.8333, 0.1667, 0.1171], ["N", 0.1667, 0.6667, 0.1315], ["N", 0.3333, 1.0, 0.1315], ["N", 0.1667, 0.1667, 0.1315], ["N", 0.3333, 0.5, 0.1315], ["N", 0.5, 0.8333, 0.1315], ["N", 0.5, 0.3333, 0.1315], ["N", 0.6667, 0.6667, 0.1315], ["N", 0.8333, 1.0, 0.1315], ["N", 0.6667, 0.1667, 0.1315], ["N", 0.8333, 0.5, 0.1315], ["N", 0.0, 0.8333, 0.1315], ["N", 1.0, 0.3333, 0.1315], ["Ga", 0.1667, 0.6667, 0.1756], ["Ga", 0.3333, 1.0, 0.1756], ["Ga", 0.1667, 0.1667, 0.1756], ["Ga", 0.3333, 0.5, 0.1756], ["Ga", 0.5, 0.8333, 0.1756], ["Ga", 0.5, 0.3333, 0.1756], ["Ga", 0.6667, 0.6667, 0.1756], ["Ga", 0.8333, 1.0, 0.1756], ["Ga", 0.6667, 0.1667, 0.1756], ["Ga", 0.8333, 0.5, 0.1756], ["Ga", 0.0, 0.8333, 0.1756], ["Ga", 1.0, 0.3333, 0.1756], ["N", 0.0, 0.5, 0.19], ["N", 0.1667, 0.8333, 0.19], ["N", 0.0, 0.0, 0.19], ["N", 0.1667, 0.3333, 0.19], ["N", 0.3333, 0.6667, 0.19], ["N", 0.3333, 0.1667, 0.19], ["N", 0.5, 0.5, 0.19], ["N", 0.6667, 0.8333, 0.19], ["N", 0.5, 0.0, 0.19], ["N", 0.6667, 0.3333, 0.19], ["N", 0.8333, 0.6667, 0.19], ["N", 0.8333, 0.1667, 0.19], ["Ga", 0.0, 0.5, 0.2341], ["Ga", 0.1667, 0.8333, 0.2341], ["Ga", 0.0, 0.0, 0.2341], ["Ga", 0.1667, 0.3333, 0.2341], ["Ga", 0.3333, 0.6667, 0.2341], ["Ga", 0.3333, 0.1667, 0.2341], ["Ga", 0.5, 0.5, 0.2341], ["Ga", 0.6667, 0.8333, 0.2341], ["Ga", 0.5, 0.0, 0.2341], ["Ga", 0.6667, 0.3333, 0.2341], ["Ga", 0.8333, 0.6667, 0.2341], ["Ga", 0.8333, 0.1667, 0.2341], ["N", 0.1667, 0.6667, 0.2486], ["N", 0.3333, 1.0, 0.2486], ["N", 0.1667, 0.1667, 0.2486], ["N", 0.3333, 0.5, 0.2486], ["N", 0.5, 0.8333, 0.2486], ["N", 0.5, 0.3333, 0.2486], ["N", 0.6667, 0.6667, 0.2486], ["N", 0.8333, 1.0, 0.2486], ["N", 0.6667, 0.1667, 0.2486], ["N", 0.8333, 0.5, 0.2486], ["N", 0.0, 0.8333, 0.2486], ["N", 1.0, 0.3333, 0.2486], ["H", 0.3333, 1.0, 0.2715], ["H", 0.1667, 0.1667, 0.2715], ["H", 0.3333, 0.5, 0.2715], ["H", 0.5, 0.8333, 0.2715], ["H", 0.6667, 0.6667, 0.2715], ["H", 0.6667, 0.1667, 0.2715], ["H", 0.8333, 0.5, 0.2715], ["H", 0.0, 0.8333, 0.2715], ["H", 1.0, 0.3333, 0.2715], ["N", 0.7375, 0.5791, 0.7871], ["Sc", 0.8427, 0.8383, 0.6984], ["O", 0.7907, 0.7921, 0.8983], ["O", 0.8055, 0.6352, 0.9586], ["O", 0.2343, 0.5301, 0.8457], ["O", 0.5384, 0.826, 0.7247], ["O", 0.0439, 0.2245, 0.7861], ["O", 0.6673, 0.3489, 0.6754], ["N", 0.4833, 0.1268, 0.7856], ["O", 0.9715, 0.6111, 0.7274], ["O", 0.8849, 0.3157, 0.7348], ["O", 0.723, 0.5334, 0.905], ["O", 0.7298, 0.0648, 0.7879], ["Sc", 0.108, 0.6477, 0.9327], ["O", 0.3286, 0.0443, 0.7262], ["Sc", 0.1767, 0.6607, 0.8182], ["O", 0.1666, 0.8379, 0.6757], ["O", 0.8186, 0.9926, 0.7264], ["Sc", 0.5652, 0.5171, 0.7558], ["O", 0.1468, 0.5031, 0.7226], ["O", 0.9767, 0.5043, 0.961], ["Sc", 0.7129, 0.0571, 0.9328], ["O", 0.1371, 0.1029, 0.9045], ["O", 0.6839, 0.8429, 0.9562], ["Sc", 0.9996, 0.3418, 0.6971], ["Sc", 0.5331, 0.9884, 0.8155], ["Sc", 0.5069, 0.1843, 0.6993], ["Sc", 0.9375, 0.6878, 0.8777], ["O", 0.838, 0.6814, 0.6712], ["O", 0.4964, 0.5317, 0.9574], ["O", 0.8433, 0.8667, 0.777], ["Hf", 0.583, 0.5021, 0.8715], ["Hf", 0.7252, 0.7385, 0.8119], ["O", 0.6971, 0.0454, 0.8472], ["Hf", 0.2277, 0.3778, 0.8079], ["O", 0.4146, 0.5368, 0.7292], ["O", 0.5657, 0.686, 0.7798], ["Sc", 0.0221, 0.4869, 0.7596], ["O", 0.1447, 0.0359, 0.784], ["Hf", 0.1609, 0.6757, 0.7008], ["N", 0.2054, 0.534, 0.7867], ["Sc", 0.2608, 0.2587, 0.8738], ["O", 0.1582, 0.3594, 0.902], ["Hf", 0.0385, 0.1819, 0.9305], ["O", 0.8611, 0.0812, 0.903], ["O", 0.4878, 0.3308, 0.7292], ["Sc", 0.4648, 0.2379, 0.824], ["Sc", 0.9094, 0.7167, 0.7576], ["O", 0.5609, 0.8858, 0.9019], ["Sc", 0.4249, 0.962, 0.7497], ["O", 0.5019, 0.1008, 0.8485], ["Sc", 0.0592, 0.447, 0.8735], ["Sc", 0.3284, 0.3493, 0.7014], ["O", 0.7361, 0.6399, 0.7261], ["Sc", 0.0088, 0.0611, 0.7554], ["O", 0.1097, 0.2243, 0.8403], ["O", 0.3212, 0.6772, 0.674], ["O", 0.2692, 0.6703, 0.9026], ["O", 0.2048, 0.8312, 0.9595], ["Hf", 0.7509, 0.9156, 0.8721], ["O", 0.4578, 0.3153, 0.8964], ["O", 0.8501, 0.3691, 0.7923], ["O", 0.3337, 0.1808, 0.675], ["Sc", 0.8045, 0.5279, 0.6973], ["Hf", 0.1696, 0.9775, 0.9339], ["N", 0.2795, 0.1208, 0.8462], ["Hf", 0.6739, 0.0172, 0.698], ["O", 0.163, 0.3337, 0.6755], ["O", 0.6623, 0.3713, 0.8446], ["O", 0.3517, 0.8185, 0.8409], ["O", 0.8355, 0.1703, 0.6739], ["O", 0.9006, 0.2973, 0.8521], ["Sc", 0.1644, 0.0085, 0.6989], ["O", 0.0577, 0.7842, 0.9122], ["O", 0.018, 0.6498, 0.7885], ["Sc", 0.3245, 0.5052, 0.9334], ["O", 0.0875, 0.8502, 0.8483], ["Sc", 0.6704, 0.8895, 0.7611], ["O", 0.4643, 0.8497, 0.781], ["O", 0.0258, 0.0172, 0.9575], ["O", 0.4762, 0.5032, 0.6728], ["O", 0.5302, 0.0051, 0.958], ["Sc", 0.3608, 0.6571, 0.7571], ["Hf", 0.0877, 0.0133, 0.8273], ["Sc", 0.8936, 0.1513, 0.8221], ["O", 0.4897, 0.587, 0.8997], ["O", 0.9986, 0.9843, 0.6729], ["Hf", 0.679, 0.6789, 0.934], ["O", 0.6385, 0.3212, 0.9597], ["Hf", 0.8358, 0.5126, 0.816], ["O", 0.0053, 0.58, 0.8464], ["Sc", 0.3002, 0.9599, 0.8631], ["O", 0.875, 0.1729, 0.9589], ["O", 0.3198, 0.6663, 0.9571], ["Sc", 0.7188, 0.2165, 0.7641], ["Sc", 0.8025, 0.4529, 0.935], ["O", 0.375, 0.3516, 0.7855], ["O", 0.179, 0.3404, 0.9591], ["O", 0.2689, 0.766, 0.7376], ["Sc", 0.699, 0.2175, 0.8658], ["O", 0.5927, 0.7381, 0.8471], ["N", 0.8751, 0.9469, 0.8358], ["Sc", 0.3352, 0.1782, 0.7598], ["O", 0.0029, 0.8902, 0.7285], ["O", 0.7731, 0.6366, 0.8464], ["Hf", 0.485, 0.1972, 0.9278], ["O", 0.6681, 0.8356, 0.6735], ["Sc", 0.4843, 0.6706, 0.693], ["Hf", 0.4018, 0.8569, 0.9283], ["O", 0.6819, 0.2149, 0.911], ["N", 0.6051, 0.1057, 0.7278], ["O", 0.1823, 0.1802, 0.7287], ["N", 0.3299, 0.144, 0.957], ["O", 0.413, 0.4126, 0.844], ["N", 0.3508, 0.9937, 0.9088], ["Sc", 0.4047, 0.6869, 0.8672], ["O", 0.9603, 0.5135, 0.9026], ["O", 0.5235, 0.0272, 0.6721], ["O", 0.9892, 0.5044, 0.6745]]}, "structure_after_r2scan": {"lattice_angstrom": [[9.567, 5.524, 0.0], [-9.567, 5.524, 0.0], [0.0, 0.0, 44.371]], "sites_fractional": [["Ga", 0.9964, 0.4992, 0.632], ["Ga", 0.1644, 0.8338, 0.6335], ["Ga", 0.9991, 0.9995, 0.6321], ["Ga", 0.1664, 0.3331, 0.6338], ["Ga", 0.3283, 0.666, 0.6319], ["Ga", 0.3322, 0.1683, 0.6327], ["Ga", 0.497, 0.4985, 0.6318], ["Ga", 0.6663, 0.8324, 0.6309], ["Ga", 0.4998, 0.0012, 0.6315], ["Ga", 0.6657, 0.3336, 0.6333], ["Ga", 0.834, 0.6686, 0.6301], ["Ga", 0.832, 0.1666, 0.6321], ["N", 0.1629, 0.667, 0.6182], ["N", 0.3314, 0.0002, 0.6186], ["N", 0.1657, 0.1673, 0.6182], ["N", 0.33, 0.5002, 0.6177], ["N", 0.4981, 0.8322, 0.618], ["N", 0.4993, 0.3329, 0.6181], ["N", 0.6644, 0.6654, 0.6173], ["N", 0.8324, 1.0, 0.6178], ["N", 0.6674, 0.1692, 0.6176], ["N", 0.8311, 0.499, 0.6177], ["N", 0.0013, 0.8346, 0.617], ["N", 0.9998, 0.3337, 0.6185], ["Ga", 0.1661, 0.6671, 0.5741], ["Ga", 0.3327, 0.0, 0.5743], ["Ga", 0.1667, 0.1671, 0.5742], ["Ga", 0.3325, 0.4997, 0.574], ["Ga", 0.4996, 0.8332, 0.5739], ["Ga", 0.5001, 0.3332, 0.5741], ["Ga", 0.6661, 0.6663, 0.5735], ["Ga", 0.8336, 0.0003, 0.5738], ["Ga", 0.6671, 0.1676, 0.5739], ["Ga", 0.8328, 0.4993, 0.5738], ["Ga", 0.0009, 0.8339, 0.5736], ["Ga", 0.0005, 0.3335, 0.5743], ["N", 0.0, 0.5, 0.5594], ["N", 0.1667, 0.8333, 0.5594], ["N", 0.0, 0.0, 0.5594], ["N", 0.1667, 0.3333, 0.5594], ["N", 0.3333, 0.6667, 0.5594], ["N", 0.3333, 0.1667, 0.5594], ["N", 0.5, 0.5, 0.5594], ["N", 0.6667, 0.8333, 0.5594], ["N", 0.5, 0.0, 0.5594], ["N", 0.6667, 0.3333, 0.5594], ["N", 0.8333, 0.6667, 0.5594], ["N", 0.8333, 0.1667, 0.5594], ["Ga", 0.0, 0.5, 0.5153], ["Ga", 0.1667, 0.8333, 0.5153], ["Ga", 0.0, 0.0, 0.5153], ["Ga", 0.1667, 0.3333, 0.5153], ["Ga", 0.3333, 0.6667, 0.5153], ["Ga", 0.3333, 0.1667, 0.5153], ["Ga", 0.5, 0.5, 0.5153], ["Ga", 0.6667, 0.8333, 0.5153], ["Ga", 0.5, 0.0, 0.5153], ["Ga", 0.6667, 0.3333, 0.5153], ["Ga", 0.8333, 0.6667, 0.5153], ["Ga", 0.8333, 0.1667, 0.5153], ["N", 0.1667, 0.6667, 0.5009], ["N", 0.3333, 1.0, 0.5009], ["N", 0.1667, 0.1667, 0.5009], ["N", 0.3333, 0.5, 0.5009], ["N", 0.5, 0.8333, 0.5009], ["N", 0.5, 0.3333, 0.5009], ["N", 0.6667, 0.6667, 0.5009], ["N", 0.8333, 1.0, 0.5009], ["N", 0.6667, 0.1667, 0.5009], ["N", 0.8333, 0.5, 0.5009], ["N", 0.0, 0.8333, 0.5009], ["N", 1.0, 0.3333, 0.5009], ["Ga", 0.1667, 0.6667, 0.4567], ["Ga", 0.3333, 1.0, 0.4567], ["Ga", 0.1667, 0.1667, 0.4567], ["Ga", 0.3333, 0.5, 0.4567], ["Ga", 0.5, 0.8333, 0.4567], ["Ga", 0.5, 0.3333, 0.4567], ["Ga", 0.6667, 0.6667, 0.4567], ["Ga", 0.8333, 1.0, 0.4567], ["Ga", 0.6667, 0.1667, 0.4567], ["Ga", 0.8333, 0.5, 0.4567], ["Ga", 0.0, 0.8333, 0.4567], ["Ga", 1.0, 0.3333, 0.4567], ["N", 0.0, 0.5, 0.4423], ["N", 0.1667, 0.8333, 0.4423], ["N", 0.0, 0.0, 0.4423], ["N", 0.1667, 0.3333, 0.4423], ["N", 0.3333, 0.6667, 0.4423], ["N", 0.3333, 0.1667, 0.4423], ["N", 0.5, 0.5, 0.4423], ["N", 0.6667, 0.8333, 0.4423], ["N", 0.5, 0.0, 0.4423], ["N", 0.6667, 0.3333, 0.4423], ["N", 0.8333, 0.6667, 0.4423], ["N", 0.8333, 0.1667, 0.4423], ["Ga", 0.0, 0.5, 0.3982], ["Ga", 0.1667, 0.8333, 0.3982], ["Ga", 0.0, 0.0, 0.3982], ["Ga", 0.1667, 0.3333, 0.3982], ["Ga", 0.3333, 0.6667, 0.3982], ["Ga", 0.3333, 0.1667, 0.3982], ["Ga", 0.5, 0.5, 0.3982], ["Ga", 0.6667, 0.8333, 0.3982], ["Ga", 0.5, 0.0, 0.3982], ["Ga", 0.6667, 0.3333, 0.3982], ["Ga", 0.8333, 0.6667, 0.3982], ["Ga", 0.8333, 0.1667, 0.3982], ["N", 0.1667, 0.6667, 0.3838], ["N", 0.3333, 1.0, 0.3838], ["N", 0.1667, 0.1667, 0.3838], ["N", 0.3333, 0.5, 0.3838], ["N", 0.5, 0.8333, 0.3838], ["N", 0.5, 0.3333, 0.3838], ["N", 0.6667, 0.6667, 0.3838], ["N", 0.8333, 1.0, 0.3838], ["N", 0.6667, 0.1667, 0.3838], ["N", 0.8333, 0.5, 0.3838], ["N", 0.0, 0.8333, 0.3838], ["N", 1.0, 0.3333, 0.3838], ["H", 0.3333, 1.0, 0.3608], ["H", 0.1667, 0.1667, 0.3608], ["H", 0.3333, 0.5, 0.3608], ["H", 0.5, 0.8333, 0.3608], ["H", 0.6667, 0.6667, 0.3608], ["H", 0.6667, 0.1667, 0.3608], ["H", 0.8333, 0.5, 0.3608], ["H", 0.0, 0.8333, 0.3608], ["H", 1.0, 0.3333, 0.3608], ["Ga", 0.9973, 0.4987, 0.002], ["Ga", 0.1744, 0.8328, 0.0014], ["Ga", 0.003, 0.001, 0.9996], ["Ga", 0.1697, 0.3334, 0.0008], ["Ga", 0.3329, 0.6659, 0.0], ["Ga", 0.3332, 0.1657, 0.9983], ["Ga", 0.5001, 0.5017, 0.9991], ["Ga", 0.6698, 0.8343, 0.9985], ["Ga", 0.5043, 0.0018, 0.0005], ["Ga", 0.6615, 0.3312, 0.0012], ["Ga", 0.8322, 0.6627, 0.9999], ["Ga", 0.8415, 0.1693, 0.0004], ["N", 0.1671, 0.6641, 0.0153], ["N", 0.3387, 0.0011, 0.015], ["N", 0.1678, 0.1662, 0.0148], ["N", 0.3348, 0.5016, 0.0145], ["N", 0.5019, 0.8327, 0.0136], ["N", 0.4969, 0.3346, 0.0144], ["N", 0.6678, 0.6679, 0.0141], ["N", 0.8356, 0.9992, 0.0141], ["N", 0.6719, 0.1677, 0.014], ["N", 0.8295, 0.497, 0.0154], ["N", 0.0026, 0.8317, 0.013], ["N", 0.0037, 0.3351, 0.015], ["Ga", 0.1671, 0.6664, 0.0589], ["Ga", 0.3344, 0.0008, 0.0586], ["Ga", 0.1672, 0.1666, 0.0583], ["Ga", 0.3338, 0.5003, 0.0584], ["Ga", 0.5005, 0.8332, 0.058], ["Ga", 0.4989, 0.3336, 0.0582], ["Ga", 0.6665, 0.6668, 0.058], ["Ga", 0.8335, 0.9994, 0.0582], ["Ga", 0.6675, 0.1669, 0.0584], ["Ga", 0.8324, 0.4998, 0.0589], ["Ga", 0.0001, 0.8331, 0.0579], ["Ga", 0.0007, 0.3334, 0.0588], ["N", 0.0, 0.5, 0.073], ["N", 0.1667, 0.8333, 0.073], ["N", 0.0, 0.0, 0.073], ["N", 0.1667, 0.3333, 0.073], ["N", 0.3333, 0.6667, 0.073], ["N", 0.3333, 0.1667, 0.073], ["N", 0.5, 0.5, 0.073], ["N", 0.6667, 0.8333, 0.073], ["N", 0.5, 0.0, 0.073], ["N", 0.6667, 0.3333, 0.073], ["N", 0.8333, 0.6667, 0.073], ["N", 0.8333, 0.1667, 0.073], ["Ga", 0.0, 0.5, 0.1171], ["Ga", 0.1667, 0.8333, 0.1171], ["Ga", 0.0, 0.0, 0.1171], ["Ga", 0.1667, 0.3333, 0.1171], ["Ga", 0.3333, 0.6667, 0.1171], ["Ga", 0.3333, 0.1667, 0.1171], ["Ga", 0.5, 0.5, 0.1171], ["Ga", 0.6667, 0.8333, 0.1171], ["Ga", 0.5, 0.0, 0.1171], ["Ga", 0.6667, 0.3333, 0.1171], ["Ga", 0.8333, 0.6667, 0.1171], ["Ga", 0.8333, 0.1667, 0.1171], ["N", 0.1667, 0.6667, 0.1315], ["N", 0.3333, 1.0, 0.1315], ["N", 0.1667, 0.1667, 0.1315], ["N", 0.3333, 0.5, 0.1315], ["N", 0.5, 0.8333, 0.1315], ["N", 0.5, 0.3333, 0.1315], ["N", 0.6667, 0.6667, 0.1315], ["N", 0.8333, 1.0, 0.1315], ["N", 0.6667, 0.1667, 0.1315], ["N", 0.8333, 0.5, 0.1315], ["N", 0.0, 0.8333, 0.1315], ["N", 1.0, 0.3333, 0.1315], ["Ga", 0.1667, 0.6667, 0.1756], ["Ga", 0.3333, 1.0, 0.1756], ["Ga", 0.1667, 0.1667, 0.1756], ["Ga", 0.3333, 0.5, 0.1756], ["Ga", 0.5, 0.8333, 0.1756], ["Ga", 0.5, 0.3333, 0.1756], ["Ga", 0.6667, 0.6667, 0.1756], ["Ga", 0.8333, 1.0, 0.1756], ["Ga", 0.6667, 0.1667, 0.1756], ["Ga", 0.8333, 0.5, 0.1756], ["Ga", 0.0, 0.8333, 0.1756], ["Ga", 1.0, 0.3333, 0.1756], ["N", 0.0, 0.5, 0.19], ["N", 0.1667, 0.8333, 0.19], ["N", 0.0, 0.0, 0.19], ["N", 0.1667, 0.3333, 0.19], ["N", 0.3333, 0.6667, 0.19], ["N", 0.3333, 0.1667, 0.19], ["N", 0.5, 0.5, 0.19], ["N", 0.6667, 0.8333, 0.19], ["N", 0.5, 0.0, 0.19], ["N", 0.6667, 0.3333, 0.19], ["N", 0.8333, 0.6667, 0.19], ["N", 0.8333, 0.1667, 0.19], ["Ga", 0.0, 0.5, 0.2341], ["Ga", 0.1667, 0.8333, 0.2341], ["Ga", 0.0, 0.0, 0.2341], ["Ga", 0.1667, 0.3333, 0.2341], ["Ga", 0.3333, 0.6667, 0.2341], ["Ga", 0.3333, 0.1667, 0.2341], ["Ga", 0.5, 0.5, 0.2341], ["Ga", 0.6667, 0.8333, 0.2341], ["Ga", 0.5, 0.0, 0.2341], ["Ga", 0.6667, 0.3333, 0.2341], ["Ga", 0.8333, 0.6667, 0.2341], ["Ga", 0.8333, 0.1667, 0.2341], ["N", 0.1667, 0.6667, 0.2486], ["N", 0.3333, 1.0, 0.2486], ["N", 0.1667, 0.1667, 0.2486], ["N", 0.3333, 0.5, 0.2486], ["N", 0.5, 0.8333, 0.2486], ["N", 0.5, 0.3333, 0.2486], ["N", 0.6667, 0.6667, 0.2486], ["N", 0.8333, 1.0, 0.2486], ["N", 0.6667, 0.1667, 0.2486], ["N", 0.8333, 0.5, 0.2486], ["N", 0.0, 0.8333, 0.2486], ["N", 1.0, 0.3333, 0.2486], ["H", 0.3333, 1.0, 0.2715], ["H", 0.1667, 0.1667, 0.2715], ["H", 0.3333, 0.5, 0.2715], ["H", 0.5, 0.8333, 0.2715], ["H", 0.6667, 0.6667, 0.2715], ["H", 0.6667, 0.1667, 0.2715], ["H", 0.8333, 0.5, 0.2715], ["H", 0.0, 0.8333, 0.2715], ["H", 1.0, 0.3333, 0.2715], ["N", 0.736, 0.5711, 0.7873], ["Sc", 0.841, 0.8308, 0.6987], ["O", 0.791, 0.7896, 0.8984], ["O", 0.8035, 0.6334, 0.9586], ["O", 0.2326, 0.5248, 0.8457], ["O", 0.5357, 0.8184, 0.725], ["O", 0.0442, 0.2146, 0.7862], ["O", 0.6654, 0.343, 0.6753], ["N", 0.4816, 0.1181, 0.7855], ["O", 0.9691, 0.6028, 0.7276], ["O", 0.8817, 0.3077, 0.7348], ["O", 0.7219, 0.5301, 0.9051], ["O", 0.7268, 0.0566, 0.788], ["Sc", 0.1069, 0.6452, 0.9325], ["O", 0.3272, 0.0362, 0.7261], ["Sc", 0.1766, 0.655, 0.8183], ["O", 0.1642, 0.8303, 0.6758], ["O", 0.8161, 0.9833, 0.7266], ["Sc", 0.5647, 0.5091, 0.7561], ["O", 0.1445, 0.4948, 0.7227], ["O", 0.9755, 0.5033, 0.9612], ["Sc", 0.7126, 0.0556, 0.9323], ["O", 0.1376, 0.1005, 0.9049], ["O", 0.6822, 0.839, 0.9563], ["Sc", 0.9979, 0.3341, 0.6974], ["Sc", 0.5291, 0.9799, 0.8159], ["Sc", 0.5053, 0.1767, 0.6996], ["Sc", 0.9374, 0.685, 0.8774], ["O", 0.8369, 0.6745, 0.6714], ["O", 0.4944, 0.5285, 0.9575], ["O", 0.8416, 0.8579, 0.777], ["Hf", 0.5811, 0.4931, 0.8715], ["Hf", 0.7223, 0.731, 0.812], ["O", 0.6952, 0.041, 0.8473], ["Hf", 0.2282, 0.3711, 0.8084], ["O", 0.4128, 0.5283, 0.7291], ["O", 0.5633, 0.6774, 0.7796], ["Sc", 0.0195, 0.4778, 0.7599], ["O", 0.1432, 0.0252, 0.7834], ["Hf", 0.1573, 0.6675, 0.7011], ["N", 0.2024, 0.5242, 0.787], ["Sc", 0.2577, 0.2543, 0.874], ["O", 0.1573, 0.3558, 0.902], ["Hf", 0.0375, 0.1786, 0.9305], ["O", 0.8607, 0.0779, 0.9029], ["O", 0.4869, 0.3227, 0.7293], ["Sc", 0.4624, 0.232, 0.8236], ["Sc", 0.9087, 0.7101, 0.7579], ["O", 0.5605, 0.883, 0.9023], ["Sc", 0.4219, 0.9519, 0.7497], ["O", 0.4982, 0.0949, 0.8483], ["Sc", 0.057, 0.4413, 0.8735], ["Sc", 0.3271, 0.3428, 0.7016], ["O", 0.735, 0.6324, 0.7263], ["Sc", 0.0073, 0.054, 0.7554], ["O", 0.1066, 0.2198, 0.8406], ["O", 0.3188, 0.6707, 0.6742], ["O", 0.2693, 0.6658, 0.9029], ["O", 0.201, 0.8275, 0.9598], ["Hf", 0.7499, 0.9118, 0.872], ["O", 0.4563, 0.3097, 0.8961], ["O", 0.8487, 0.361, 0.7925], ["O", 0.3323, 0.1743, 0.675], ["Sc", 0.8016, 0.5209, 0.6978], ["Hf", 0.1678, 0.9735, 0.9341], ["N", 0.2766, 0.1166, 0.8459], ["Hf", 0.6725, 0.0102, 0.6984], ["O", 0.1623, 0.328, 0.6754], ["O", 0.6595, 0.3658, 0.8446], ["O", 0.3498, 0.8127, 0.8414], ["O", 0.8338, 0.1638, 0.674], ["O", 0.8969, 0.2933, 0.8521], ["Sc", 0.163, 0.0016, 0.6992], ["O", 0.0589, 0.7821, 0.9116], ["O", 0.0161, 0.6415, 0.7885], ["Sc", 0.3235, 0.5027, 0.9332], ["O", 0.0849, 0.8456, 0.848], ["Sc", 0.6685, 0.882, 0.7615], ["O", 0.4602, 0.8402, 0.7816], ["O", 0.0256, 0.0149, 0.9578], ["O", 0.4745, 0.4977, 0.6727], ["O", 0.5298, 0.0025, 0.958], ["Sc", 0.3589, 0.6481, 0.7574], ["Hf", 0.0859, 0.0078, 0.8267], ["Sc", 0.8913, 0.1459, 0.8221], ["O", 0.4895, 0.583, 0.8996], ["O", 0.9967, 0.9781, 0.6731], ["Hf", 0.6771, 0.6757, 0.9336], ["O", 0.6386, 0.3183, 0.9598], ["Hf", 0.8357, 0.5052, 0.8163], ["O", 0.0055, 0.5756, 0.8466], ["Sc", 0.298, 0.9557, 0.8634], ["O", 0.8738, 0.1698, 0.9589], ["O", 0.3195, 0.6636, 0.9575], ["Sc", 0.7142, 0.2082, 0.7647], ["Sc", 0.802, 0.4494, 0.9348], ["O", 0.375, 0.3415, 0.786], ["O", 0.178, 0.338, 0.9591], ["O", 0.2658, 0.7556, 0.7377], ["Sc", 0.6954, 0.2119, 0.8658], ["O", 0.592, 0.7363, 0.8468], ["N", 0.8736, 0.9436, 0.8356], ["Sc", 0.3333, 0.1688, 0.7599], ["O", 0.0016, 0.8826, 0.7284], ["O", 0.772, 0.6309, 0.8464], ["Hf", 0.4844, 0.193, 0.9279], ["O", 0.6657, 0.8289, 0.6737], ["Sc", 0.4812, 0.6636, 0.6935], ["Hf", 0.4019, 0.8524, 0.9285], ["O", 0.6828, 0.2132, 0.9111], ["N", 0.6029, 0.0972, 0.728], ["O", 0.1811, 0.1723, 0.7285], ["N", 0.33, 0.1407, 0.9572], ["O", 0.41, 0.4086, 0.8441], ["N", 0.3507, 0.9902, 0.9092], ["Sc", 0.4031, 0.6812, 0.8672], ["O", 0.9602, 0.51, 0.9028], ["O", 0.5232, 0.0212, 0.6723], ["O", 0.988, 0.497, 0.6745]]}, "definitions": "The barrier for holes is the channel's valence edge less the insulator's, and that for electrons is the insulator's conduction edge less the channel's. By our own rule, the glass's valence edge passes over one filled level for every 20 anions, which in oxides usually puts it 0.2 to 0.7 eV under the highest, and with nitrogen can put it further. Its conduction edge passes over up to as many empty levels that are spread over fewer than ten atoms.", "run_times": ["r²SCAN and HSE06 on the channel's crystal (4 atoms): 11 s on 16 vCPUs (Intel Xeon).", "melt, quench and vibrations of the glass with PET-MAD, 6 runs (103 atoms): 2,882 to 3,126 s each on 4 vCPUs (AMD EPYC).", "r²SCAN relaxation of the glass in the DFT code, 6 runs (103 atoms): 151 to 494 s each on 16 vCPUs (AMD EPYC, Intel Xeon).", "levels of the glass in the DFT code, once with HSE06 and twice with dielectric-dependent PBE0, 6 runs (103 atoms): 310 to 1,137 s each on 16 vCPUs (AMD EPYC, Intel Xeon).", "melt and quench of the insulator on the channel with PET-MAD, 10 runs (287 atoms): 1,203 to 3,699 s each on 16 vCPUs (AMD EPYC).", "r²SCAN relaxation of the stack in the DFT code, 10 runs (377 atoms): 446 to 960 s each on 16 vCPUs (AMD EPYC, Intel Xeon)."]}